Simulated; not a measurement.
{"formula": "V2GeC", "space_group": "P6_3/mmc", "property": "relaxed structure and ground state", "method": {"name": "r²SCAN+D3", "program": "dft", "in_general": "The crystal is relaxed with density functional theory in a plane-wave PAW code, using r²SCAN+D3, with spin. That is r²SCAN, a meta-GGA functional, with the D3(BJ) correction for dispersion forces. DFT starts from a learned potential's guess (PET-MAD or PET-OMat) where that lies near the starting structure, and from the starting structure too where the guess goes far. A few collinear magnetic orders are tried wherever a moment survives, and the relaxation keeps the starting symmetry unless such an order lowers it. All this is at 0 K, for perfectly ordered crystals, without zero-point energy, spin–orbit coupling or a Hubbard U. D3 adds an attraction between pairs of atoms, whose strength goes by their elements and their numbers of neighbours. It is used with Becke–Johnson damping and without its three-body term. D4 has one, but its pair terms differ too, since they depend on charges and have other fitted numbers. In the binding between layers, chains or molecules, that difference outweighed the triples in about half of 38 crystals that we compared. For some elements the pairs' strength can change abruptly with the number of neighbours, which put steps of up to 75 meV per atom in the energies of their measured crystals as we scaled the cells. Such steps turned up with Cr, Mn, Fe, Co, Ni, Ge, Mo, Tc, Ru, Pd, In, Sn, W, Re, Tl and Pb, though seldom with some of them."}, "notes": ["The dispersion term of r²SCAN+D3 can change abruptly with an atom's number of neighbours. As we scaled measured crystals' cells, this put steps of up to 5 meV per atom in the energies of some with Ge. We didn't check this crystal or its elements' references for such a step. One could make its cell and energy wrong."], "values": {"volume_Å3_per_atom": 11.54, "density_g_per_cm3": 6.71, "formation_energy_eV_per_atom": -0.554, "band_gap_eV": 0.0, "magnetic_order": "none"}, "structure": {"cell": {"a": 2.984, "c": 11.977}, "sites": [["V", "4f", "1/3", "2/3", 0.5893], ["Ge", "2c", "1/3", "2/3", 0.25], ["C", "2a", 0, 0, 0]], "relaxed_in": "r²SCAN+D3", "starting_structure": "a calculated one from the Materials Project", "before_relaxation": {"space_group": "P6_3/mmc", "cell": {"a": 3.005, "c": 12.024}, "sites": [["V", "4f", "1/3", "2/3", 0.5892], ["Ge", "2c", "1/3", "2/3", 0.25], ["C", "2a", 0, 0, 0]]}}, "notes_on_the_results": {"notes": ["Relaxed V₂GeC: space group P6_3/mmc, 8 atoms in the primitive cell, 11.54 Å³ per atom, 6.71 g/cm³", "Neighbours: V has 3 C at 2.03 Å, 3 Ge at 2.58 Å and 9 V (3 at 2.75 and 6 at 2.98 Å). Ge has 6 V at 2.58 Å and 6 Ge at 2.98 Å [distorted anticuboctahedron]. C has 6 V at 2.03 Å [CV₆ octahedron, angles 85 to 95°].", "Formation energy: −0.554 eV per atom, from bcc V (space group Im-3m), Ge (space group Fd-3m) and graphite (space group P6_3/mmc).", "Magnetism: no moments. No lower state came from starting with parallel or opposed spins.", "Band gap (r²SCAN+D3): none, so it is a metal. The density of states at the Fermi level, averaged over about 0.1 eV, is 0.60 per eV per atom."]}, "run_times": {"this_calculation": ["r²SCAN+D3 single point, 9 runs (8 atoms): from 3 s (432 k-points, light settings) to 14 s (1,445 k-points) on 4 vCPUs (AMD EPYC), summing to 65 s.", "r²SCAN+D3 single point, 2 runs (16 atoms, 216 k-points, spin-polarised, light settings): 7 s each on 16 vCPUs (AMD EPYC).", "r²SCAN+D3 relaxation (8 atoms, 441 k-points, 7 steps): 6 s on 4 vCPUs (AMD EPYC).", "r²SCAN+D3 single point with band energies (8 atoms, 676 k-points, bands at 216 k-points): 9 s on 4 vCPUs (AMD EPYC).", "s-dftd3, D3 dispersion energies at several volumes (8 atoms): 1 s on 4 vCPUs (Intel Xeon).", "Together these used 9.1 vCPU-minutes."]}}